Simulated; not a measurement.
{"formula": "HfPt", "space_group": "Cmcm", "property": "relaxed structure and ground state", "method": {"name": "LDA", "program": "dft", "in_general": "The crystal is relaxed with density functional theory in a plane-wave PAW code, using LDA, the local density approximation, with spin. DFT starts from a learned potential's guess (PET-MAD or PET-OMat) where that lies near the starting structure, and from the starting structure too where the guess goes far. A few collinear magnetic orders are tried wherever a moment survives, and the relaxation keeps the starting symmetry unless such an order lowers it. All this is at 0 K, for perfectly ordered crystals, without zero-point energy, spin–orbit coupling, a Hubbard U or long-range dispersion forces.", "caveats": ["Its PAW files were made for PBE, and in tests two programs' LDA formation energies typically differed by 0.01 eV per atom, and by 0.02 in oxides."]}, "structure": {"cell": {"a": 3.326, "b": 10.169, "c": 4.233}, "sites": [["Hf", "4c", 0, 0.1424, 0.25], ["Pt", "4c", 0, 0.408, 0.25]], "relaxed_in": "LDA", "starting_structure": "a calculated one from the Materials Project", "before_relaxation": {"space_group": "Cmcm", "cell": {"a": 3.37, "b": 10.32, "c": 4.263}, "sites": [["Hf", "4c", 0, 0.1423, 0.25], ["Pt", "4c", 0, 0.4069, 0.25]]}}, "values": {"volume_Å3_per_atom": 17.9, "density_g_per_cm3": 17.33, "formation_energy_eV_per_atom": -1.128, "band_gap_eV": 0.0, "magnetic_order": "none"}, "notes_on_the_results": {"notes": ["Relaxed HfPt: space group Cmcm, 4 atoms in the primitive cell, 17.90 Å³ per atom, 17.33 g/cm³", "Neighbours: Hf has 7 Pt (1 at 2.70, 4 at 2.74 and 2 at 2.91 Å) and 6 Hf (2 at 3.33 and 4 at 3.47 Å). Pt has 7 Hf (1 at 2.70, 4 at 2.74 and 2 at 2.91 Å) and 2 Pt at 2.83 Å.", "Formation energy: −1.128 eV per atom, from hcp Hf (space group P6_3/mmc) and fcc Pt (space group Fm-3m).", "Magnetism: no moments. No lower state came from starting with parallel spins.", "Band gap (LDA): none, so it is a metal. The density of states at the Fermi level, averaged over about 0.1 eV, is 0.40 per eV per atom."]}, "run_times": {"this_calculation": ["LDA single point, 4 runs (4 atoms): from 4 s (480 k-points, light settings) to 8 s (144 k-points, spin-polarised) on 4 vCPUs, summing to 22 s.", "LDA relaxation (4 atoms, 540 k-points, 5 steps): 10 s on 4 vCPUs (AMD EPYC).", "LDA relaxation (4 atoms, 3,000 k-points, 5 steps): 19 s on 16 vCPUs (Intel Xeon).", "LDA single point with band energies (4 atoms, 576 k-points, bands at 490 k-points): 15 s on 4 vCPUs (AMD EPYC).", "Together these used 8.2 vCPU-minutes."]}}